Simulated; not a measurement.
{"film": "amorphous In–Zn oxide (In:Zn = 2:1)", "defect": "one added H", "method": "Plane-wave PAW DFT in VASP 6.6.1, with the potentials In_d, Ga_d_GW, Zn, O and H, at 450 eV, in a periodic amorphous cell of about 72 metal atoms, made self-consistent at the one k-point (¼, ¼, ¼). Each run begins with a rough one in PBEsol, which in a charged cell gives a BRMIX warning, as it starts from neutral atoms. Every run is a single point at a structure that r²SCAN relaxed in our DFT code, in a cell that a learned potential had quenched. A defect's structure is a minimum from a search about one site. It needn't be the lowest there, nor its charge the stable one. The cell has one defect for about 100 O, and a uniform background cancels any charge. Its O are matched to the perfect film's by the least movement, which also names any vacant site, and a distance from the defect is from the nearest of that site and its H. r²SCAN and LAK are meta-GGAs, and HSE06 is a screened hybrid. A quadrupole coupling, as NMR sees it, is C_Q = eQV_zz/h, where V_zz is the largest principal value in size of the electric field gradient at the nucleus, with the atoms at rest and no spin. η is that tensor's asymmetry, from 0 to 1, and near 1 the sign of C_Q means little. Q is 2.85783 for ²H, −25.58 for ¹⁷O, 772 for ¹¹⁵In, 107 for ⁷¹Ga and 122 for ⁶⁷Zn, in mb (Pyykkö, Mol. Phys. 116, 1328, 2018), the last good to 8%. The cores are frozen, so their polarisation is left out. The atoms described are any H, any hydroxyl's O, the nearest metal to any H on metal and, where electrons are trapped, the nearby metal or pair of metals whose spheres gain most s electrons in r²SCAN. Beside an H, those must also match the metals that hold the electrons in our DFT code. If that leaves no O or no metal, the most changed one is added, which is that within 4 Å whose 1s level the defect moves most, up or down. In, Ga and Zn count as bonded to O within 2.65, 2.35 and 2.5 Å, and to H within 2.45, 2.2 and 2.25, and H to O within 1.3.", "film's_making": "The film is modelled by 8 cubic, periodic and stoichiometric cells of 168 atoms, with no surface and no hydrogen of their own. A learned potential cooled each from a melt, at 30 K/ps from 1,900 to 700 K, at no pressure. Most compositions were cooled more slowly, but those like this one then tend to crystallise. r²SCAN relaxed the cells to zero pressure, though a cube keeps a shear stress of about 1 GPa, and aged them: it put a vacancy (neutral, and +2) or a proton at each O, or a hydride beside each metal atom, relaxed, undid that and relaxed again, and kept any form that was over 0.04 eV lower with no O–O or metal–metal bond. A wider search can still find lower ones. A sputtered or ALD film isn't made so, and its structure may differ.", "known_errors": "Against PySCF's r²SCAN with all electrons in 11 small molecules, the gradients at In, Ga and Zn were on average 10 to 12% too small with the usual potentials, and 2 to 4% with semicore ones, which free the next s and p shells. With either they were about 4% too small at O, and 3% too large at H. In four cells of amorphous InGaZnO₄, semicore potentials raised In's by 10%, Ga's by 9% and Zn's by 4%. No value here is corrected for that. In five defects' cells with the usual potentials, a cutoff of 600 eV or four k-points moved an element's in r²SCAN by under 1% on average. No larger cell was tried, and no second code has repeated a film.", "lab_check": "Against seven measured couplings of Zn, Ga and O in crystalline oxides and hydroxides, r²SCAN's median miss was 20%, which misses our bar of 15%, LAK's 20% and HSE06's 18%. r²SCAN's were 20 to 26% too small at three Ga, 43% at the one Zn, and up to 17% too large at three O. With semicore potentials, which we tried afterwards, its median miss was 18%. We found none at In or H, or in a film.", "series": "Quadrupole couplings: added H atoms in amorphous In–Zn oxide (In:Zn = 2:1)", "cell": {"name": "cell 8, site 105", "atoms_with_no_defect": "In48 Zn24 O96", "side_Å": 13.08, "film's_density_g/cm³": 6.48}, "charge": "−1", "hydrogen_is": "a hydroxyl", "atoms_within_4_Å_of_the_defect_or_described_below,_by_their_numbers_in_this_cell,_xyz_in_Å": "H 168: 0.00 0.00 0.00; O 78: -0.85 -0.22 -0.43; O 90: 1.84 0.58 -0.33; O 127: -0.60 1.91 1.34; Zn 64: 1.08 2.16 0.44; In 20: -0.09 -1.57 -1.93; Zn 60: -2.17 1.23 0.39; O 125: 1.65 -2.13 -0.77; In 10: -2.17 -1.75 0.66; O 161: -0.40 -2.29 1.95; Zn 53: 2.93 -0.77 0.46; In 28: 1.84 1.09 -2.34; O 105: -1.03 -3.01 -0.54; O 73: 1.14 2.98 -1.37; O 141: -3.09 -0.11 1.60; O 133: -1.53 -0.40 -3.29; O 155: 1.54 -0.85 -3.20; In 42: 1.05 -3.44 0.72; O 137: 2.43 -2.05 1.91; Zn 52: -0.94 1.64 3.23; In 37: 0.94 -1.56 3.33; Zn 55: -0.59 3.05 -2.26; O 91: -3.55 1.21 -0.95; In 36: -4.62 -0.50 -4.86; Zn 57: -3.29 -0.08 -2.41", "about_this_form": ["In r²SCAN this form's highest filled level lies over the conduction edge or within 0.3 eV of it, so in a larger cell the band may take its electrons.", "Its H is bonded as at charge +1, and metals nearby trap the two further electrons. Except in Ga-rich films with no In, such forms nearly always lie over their site's form at +1 in HSE06, even with the Fermi level at the conduction edge."], "nuclei": [{"nucleus": "²H of atom 168", "is": "a hydroxyl's H", "neighbours_(and_how_many_O_each_metal_has)": "nearest O at 0.979 and 1.96 Å; its O has Zn at 2.12 Å (4 O), In at 2.17 Å (6 O), In at 2.30 Å (6 O)", "C_Q_MHz": {"r²SCAN": 0.255, "LAK": 0.254, "HSE06": 0.257}, "η": {"r²SCAN": 0.04, "LAK": 0.05, "HSE06": 0.04}}, {"nucleus": "¹⁷O of atom 78", "is": "a hydroxyl's O", "neighbours_(and_how_many_O_each_metal_has)": "Zn at 2.12 Å (4 O), In at 2.17 Å (6 O), In at 2.30 Å (6 O); H at 0.979 Å", "from_the_defect_Å": 0.98, "in_the_perfect_film": "Zn at 2.00 Å (4 O), In at 2.07 Å (6 O), In at 2.15 Å (6 O), Zn at 2.16 Å (5 O)", "moved_from_there_Å": 0.4, "in_the_perfect_film_in_r²SCAN": {"C_Q_MHz": -3.5, "η": 0.54}, "C_Q_MHz": {"r²SCAN": -5.29, "LAK": -5.61, "HSE06": -5.29}, "η": {"r²SCAN": 0.7, "LAK": 0.6, "HSE06": 0.74}}, {"nucleus": "¹¹⁵In of atom 36", "is": "a metal with a share of the trapped electrons", "neighbours": "O at 2.15, 2.17, 2.35 and 2.47 Å; nearest metal Zn at 2.82 Å", "from_the_defect_Å": 6.72, "in_the_perfect_film": "O at 2.09, 2.09, 2.09, 2.22 and 2.25 Å; nearest metal In at 3.25 Å", "moved_from_there_Å": 0.25, "s_electrons_gained_in_r²SCAN": 0.19, "in_the_perfect_film_in_r²SCAN": {"C_Q_MHz": -219, "η": 0.96}, "C_Q_MHz": {"r²SCAN": -306, "LAK": -318, "HSE06": -329}, "η": {"r²SCAN": 0.59, "LAK": 0.56, "HSE06": 0.57}}, {"nucleus": "⁶⁷Zn of atom 57", "is": "a metal with a share of the trapped electrons", "neighbours": "O at 1.96, 1.99 and 2.08 Å; nearest metal In at 2.82 Å", "from_the_defect_Å": 4.08, "in_the_perfect_film": "O at 1.96, 1.97, 2.09, 2.16 and 2.33 Å; nearest metal Zn at 2.87 Å", "moved_from_there_Å": 0.64, "s_electrons_gained_in_r²SCAN": 0.05, "in_the_perfect_film_in_r²SCAN": {"C_Q_MHz": -21.6, "η": 0.67}, "C_Q_MHz": {"r²SCAN": -20.5, "LAK": -20.4, "HSE06": -20.8}, "η": {"r²SCAN": 0.38, "LAK": 0.33, "HSE06": 0.32}}], "other_atoms_within_4_Å": {"columns": "the atom (and its neighbours), its distance from the defect in Å, C_Q in MHz in the perfect film in r²SCAN, the same here in r²SCAN, LAK and HSE06, and η here in r²SCAN", "rows": ["O 90 (InZn2) 1.96 4.70 4.27 3.97 4.46 0.67", "O 127 (Zn4) 2.41 2.40 2.52 2.43 2.54 0.72", "Zn 64 (4 O) 2.46 -19.7 15.9 16.2 16.1 0.34", "In 20 (6 O) 2.49 166 -114 -111 -119 0.45", "Zn 60 (4 O) 2.52 -21.5 -27.1 -27.6 -28.2 0.67", "O 125 (In3Zn) 2.81 3.24 3.25 3.08 3.44 0.72", "In 10 (6 O) 2.87 185 -216 -217 -228 0.44", "O 161 (In4) 3.03 -1.16 1.34 1.19 1.46 0.61", "Zn 53 (5 O) 3.06 -20.2 -17.0 -17.3 -17.8 0.76", "In 28 (5 O) 3.17 182 124 123 132 0.67", "O 105 (In4) 3.22 -1.56 -2.50 -2.24 -2.68 0.59", "O 73 (InZn3) 3.47 1.94 -1.82 -1.70 -1.89 0.62", "O 141 (In2Zn2, was In2Zn) 3.48 -4.47 -4.25 -3.91 -4.59 0.67", "O 133 (In3Zn) 3.65 -2.52 1.98 1.92 2.08 0.26", "O 155 (In3Zn) 3.65 -2.08 -2.52 -2.44 -2.54 0.48", "In 42 (6 O) 3.66 -86 182 180 189 0.05", "O 137 (In2Zn2) 3.71 2.39 2.20 1.94 2.41 0.27", "Zn 52 (4 O) 3.74 16.2 17.8 18.2 18.6 0.84", "In 37 (5 O) 3.79 352 298 294 312 0.51", "Zn 55 (4 O) 3.85 35.7 34.9 35.6 35.1 0.34", "O 91 (InZn3) 3.87 -1.75 1.98 1.82 2.08 0.49"]}, "run_times": ["r²SCAN ground state, with core levels and field gradients, in VASP, 2 runs (168 to 169 atoms): 753 to 809 s each on 16 vCPUs (AMD EPYC).", "LAK ground state, with core levels and field gradients, in VASP (169 atoms): 1,081 s on 16 vCPUs (AMD EPYC).", "HSE06 ground state, with core levels and field gradients, in VASP (169 atoms): 2,928 s on 16 vCPUs (AMD EPYC)."]}